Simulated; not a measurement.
{"material": "amorphous Si₀.₆Nb₀.₄O₂.₂ on GaN", "family": "amorphous insulators on GaN and silicon carbide", "design": {"channel": "GaN", "host": "Si", "guest": "Nb", "share": 0.4, "nitrogen": 0}, "what": "one periodic stack of amorphous Si₀.₆Nb₀.₄O₂.₂ and GaN(0001), with two interfaces", "formula": "Ga120Nb14H18N120O86Si21", "method": "Quenched from the melt with the learned potential PET-MAD, and partly relaxed in r²SCAN with the channel's inner planes held. The barriers use this stack's line-up, HSE06 edges for the channel, and dielectric-dependent PBE0 edges for the vibrating glass. The channel is two mirrored halves, whose backs are capped with hydrogen and face each other across a gap.", "check_against_measurements": {"summary": "Barriers for holes were compared with 18 photoemission values from three groups, mostly of simple oxides on GaN. A change of insulator within one group's values was 0.63 eV off, against 1.03 eV for predicting no change, but among the metal oxides alone it was hardly better than predicting no change. Barriers for electrons failed the same check (1.6 eV off, no better than no change), and oxynitrides, the interface's own dipole and the other properties are unchecked.", "properties": {"barrier for holes": {"bar": "missed, with an error in a change of 0.63 eV, where 0.5 was allowed and predicting no change gives 1.03", "least_change_taken_as_resolved": "0.65 eV"}}, "failed": {"barrier for electrons": "an error in a change of 1.63 eV, against a bar of 0.50 and 1.60 for predicting no change"}}, "known_limit": "Against 12 measured cases on GaN and SiC, ten of this method's conduction edges were within about 0.8 eV, as often high as low. MgO's was about 3 eV too low, and that of an oxide of Al and Ti 1.5 eV too high. So a change in the barrier for electrons between insulators was no better than predicting none.", "caveats": ["By our own rule, a cell is partly crystallised if its cations' strongest Bragg peak is over half a perfect crystal's. Glassy ones have 0.15 to 0.4 of it, and some lie between.", "The hybrid's gaps of these glasses can miss those of real films by about 2 eV either way. Silica's is 9.9 eV against a measured 8.9 (Afanas'ev and Stesmans, 2000), and MgO's barriers on GaN are 2.3 eV for holes and 0.1 for electrons, against a measured 1.2 and 2.8 (Supardan and colleagues, 2019)."], "against_photoemission": "This very pair wasn't compared. In the check's SiO₂ on GaN, the barrier for holes is within 0.1 eV of the median of 2 series of measurements (whose values span 1.2 eV). This design may miss by another amount.", "quench_ps": 13.8, "partly_crystallised": false, "strongest_bragg_peak_of_the_cations": 0.187, "barriers_ev": {"electrons": 1.965, "holes": 1.546}, "r2scan_gap_at_one_k_point_ev": 1.405, "largest_force_left_ev_angstrom": 0.065, "structure_from_learned_potential": {"lattice_angstrom": [[9.567, 5.524, 0.0], [-9.567, 5.524, 0.0], [0.0, 0.0, 49.066]], "sites_fractional": [["Ga", 0.0046, 0.505, 0.5723], ["Ga", 0.1712, 0.8374, 0.5737], ["Ga", 0.0012, 0.9936, 0.575], ["Ga", 0.1604, 0.3307, 0.5707], ["Ga", 0.3334, 0.6697, 0.57], ["Ga", 0.3283, 0.1616, 0.5689], ["Ga", 0.4826, 0.4869, 0.5731], ["Ga", 0.6698, 0.8348, 0.5739], ["Ga", 0.503, 0.0018, 0.5715], ["Ga", 0.6643, 0.33, 0.5713], ["Ga", 0.8266, 0.6583, 0.5731], ["Ga", 0.8333, 0.1703, 0.5701], ["N", 0.1672, 0.6716, 0.5576], ["N", 0.3361, 0.9967, 0.5575], ["N", 0.1595, 0.1642, 0.5587], ["N", 0.327, 0.4982, 0.5583], ["N", 0.5059, 0.836, 0.5594], ["N", 0.498, 0.3301, 0.559], ["N", 0.6568, 0.6588, 0.5609], ["N", 0.8374, 0.0015, 0.56], ["N", 0.6667, 0.1684, 0.5577], ["N", 0.8317, 0.4951, 0.5594], ["N", 0.9971, 0.827, 0.5605], ["N", 0.0011, 0.3379, 0.5579], ["Ga", 0.1664, 0.6678, 0.5188], ["Ga", 0.3333, 0.998, 0.5185], ["Ga", 0.1643, 0.1658, 0.5189], ["Ga", 0.3326, 0.4999, 0.5186], ["Ga", 0.5016, 0.8342, 0.5193], ["Ga", 0.5003, 0.3334, 0.5188], ["Ga", 0.6651, 0.6658, 0.5201], ["Ga", 0.8344, 0.9998, 0.5198], ["Ga", 0.6664, 0.1669, 0.5184], ["Ga", 0.8338, 0.4995, 0.5193], ["Ga", 0.0003, 0.8326, 0.52], ["Ga", 0.0006, 0.3348, 0.5186], ["N", 0.0, 0.5, 0.5059], ["N", 0.1667, 0.8333, 0.5059], ["N", 0.0, 0.0, 0.5059], ["N", 0.1667, 0.3333, 0.5059], ["N", 0.3333, 0.6667, 0.5059], ["N", 0.3333, 0.1667, 0.5059], ["N", 0.5, 0.5, 0.5059], ["N", 0.6667, 0.8333, 0.5059], ["N", 0.5, 0.0, 0.5059], ["N", 0.6667, 0.3333, 0.5059], ["N", 0.8333, 0.6667, 0.5059], ["N", 0.8333, 0.1667, 0.5059], ["Ga", 0.0, 0.5, 0.466], ["Ga", 0.1667, 0.8333, 0.466], ["Ga", 0.0, 0.0, 0.466], ["Ga", 0.1667, 0.3333, 0.466], ["Ga", 0.3333, 0.6667, 0.466], ["Ga", 0.3333, 0.1667, 0.466], ["Ga", 0.5, 0.5, 0.466], ["Ga", 0.6667, 0.8333, 0.466], ["Ga", 0.5, 0.0, 0.466], ["Ga", 0.6667, 0.3333, 0.466], ["Ga", 0.8333, 0.6667, 0.466], ["Ga", 0.8333, 0.1667, 0.466], ["N", 0.1667, 0.6667, 0.4529], ["N", 0.3333, 1.0, 0.4529], ["N", 0.1667, 0.1667, 0.4529], ["N", 0.3333, 0.5, 0.4529], ["N", 0.5, 0.8333, 0.4529], ["N", 0.5, 0.3333, 0.4529], ["N", 0.6667, 0.6667, 0.4529], ["N", 0.8333, 1.0, 0.4529], ["N", 0.6667, 0.1667, 0.4529], ["N", 0.8333, 0.5, 0.4529], ["N", 0.0, 0.8333, 0.4529], ["N", 1.0, 0.3333, 0.4529], ["Ga", 0.1667, 0.6667, 0.413], ["Ga", 0.3333, 1.0, 0.413], ["Ga", 0.1667, 0.1667, 0.413], ["Ga", 0.3333, 0.5, 0.413], ["Ga", 0.5, 0.8333, 0.413], ["Ga", 0.5, 0.3333, 0.413], ["Ga", 0.6667, 0.6667, 0.413], ["Ga", 0.8333, 1.0, 0.413], ["Ga", 0.6667, 0.1667, 0.413], ["Ga", 0.8333, 0.5, 0.413], ["Ga", 0.0, 0.8333, 0.413], ["Ga", 1.0, 0.3333, 0.413], ["N", 0.0, 0.5, 0.4], ["N", 0.1667, 0.8333, 0.4], ["N", 0.0, 0.0, 0.4], ["N", 0.1667, 0.3333, 0.4], ["N", 0.3333, 0.6667, 0.4], ["N", 0.3333, 0.1667, 0.4], ["N", 0.5, 0.5, 0.4], ["N", 0.6667, 0.8333, 0.4], ["N", 0.5, 0.0, 0.4], ["N", 0.6667, 0.3333, 0.4], ["N", 0.8333, 0.6667, 0.4], ["N", 0.8333, 0.1667, 0.4], ["Ga", 0.0, 0.5, 0.3601], ["Ga", 0.1667, 0.8333, 0.3601], ["Ga", 0.0, 0.0, 0.3601], ["Ga", 0.1667, 0.3333, 0.3601], ["Ga", 0.3333, 0.6667, 0.3601], ["Ga", 0.3333, 0.1667, 0.3601], ["Ga", 0.5, 0.5, 0.3601], ["Ga", 0.6667, 0.8333, 0.3601], ["Ga", 0.5, 0.0, 0.3601], ["Ga", 0.6667, 0.3333, 0.3601], ["Ga", 0.8333, 0.6667, 0.3601], ["Ga", 0.8333, 0.1667, 0.3601], ["N", 0.1667, 0.6667, 0.3471], ["N", 0.3333, 1.0, 0.3471], ["N", 0.1667, 0.1667, 0.3471], ["N", 0.3333, 0.5, 0.3471], ["N", 0.5, 0.8333, 0.3471], ["N", 0.5, 0.3333, 0.3471], ["N", 0.6667, 0.6667, 0.3471], ["N", 0.8333, 1.0, 0.3471], ["N", 0.6667, 0.1667, 0.3471], ["N", 0.8333, 0.5, 0.3471], ["N", 0.0, 0.8333, 0.3471], ["N", 1.0, 0.3333, 0.3471], ["H", 0.3333, 1.0, 0.3263], ["H", 0.1667, 0.1667, 0.3263], ["H", 0.3333, 0.5, 0.3263], ["H", 0.5, 0.8333, 0.3263], ["H", 0.6667, 0.6667, 0.3263], ["H", 0.6667, 0.1667, 0.3263], ["H", 0.8333, 0.5, 0.3263], ["H", 0.0, 0.8333, 0.3263], ["H", 1.0, 0.3333, 0.3263], ["Ga", 0.9977, 0.5008, 0.0021], ["Ga", 0.167, 0.8365, 0.9994], ["Ga", 1.0, 0.0015, 0.0002], ["Ga", 0.165, 0.3322, 0.0009], ["Ga", 0.334, 0.6672, 0.0005], ["Ga", 0.3291, 0.165, 0.0004], ["Ga", 0.5012, 0.4991, 0.0003], ["Ga", 0.6673, 0.8328, 0.0029], ["Ga", 0.5037, 0.9995, 0.9999], ["Ga", 0.6676, 0.3396, 0.0013], ["Ga", 0.8357, 0.671, 0.0023], ["Ga", 0.8367, 0.1694, 0.0014], ["N", 0.1672, 0.6692, 0.0121], ["N", 0.3369, 0.0008, 0.0123], ["N", 0.1655, 0.1669, 0.0138], ["N", 0.3335, 0.4995, 0.0124], ["N", 0.4993, 0.8334, 0.014], ["N", 0.4971, 0.3299, 0.0131], ["N", 0.6656, 0.6652, 0.0141], ["N", 0.8338, 0.0019, 0.0134], ["N", 0.6678, 0.1705, 0.0123], ["N", 0.8318, 0.5028, 0.0145], ["N", 0.0039, 0.8382, 0.0139], ["N", 0.0016, 0.3357, 0.0141], ["Ga", 0.1671, 0.6677, 0.0527], ["Ga", 0.3339, 0.0, 0.0525], ["Ga", 0.1665, 0.1665, 0.0532], ["Ga", 0.3335, 0.4998, 0.0527], ["Ga", 0.4996, 0.8335, 0.0534], ["Ga", 0.4994, 0.3326, 0.0531], ["Ga", 0.6664, 0.6659, 0.0536], ["Ga", 0.8341, 0.0005, 0.0533], ["Ga", 0.6665, 0.167, 0.0528], ["Ga", 0.833, 0.5004, 0.0538], ["Ga", 0.0012, 0.8345, 0.0533], ["Ga", 0.0006, 0.3335, 0.0535], ["N", 0.0, 0.5, 0.066], ["N", 0.1667, 0.8333, 0.066], ["N", 0.0, 0.0, 0.066], ["N", 0.1667, 0.3333, 0.066], ["N", 0.3333, 0.6667, 0.066], ["N", 0.3333, 0.1667, 0.066], ["N", 0.5, 0.5, 0.066], ["N", 0.6667, 0.8333, 0.066], ["N", 0.5, 0.0, 0.066], ["N", 0.6667, 0.3333, 0.066], ["N", 0.8333, 0.6667, 0.066], ["N", 0.8333, 0.1667, 0.066], ["Ga", 0.0, 0.5, 0.1059], ["Ga", 0.1667, 0.8333, 0.1059], ["Ga", 0.0, 0.0, 0.1059], ["Ga", 0.1667, 0.3333, 0.1059], ["Ga", 0.3333, 0.6667, 0.1059], ["Ga", 0.3333, 0.1667, 0.1059], ["Ga", 0.5, 0.5, 0.1059], ["Ga", 0.6667, 0.8333, 0.1059], ["Ga", 0.5, 0.0, 0.1059], ["Ga", 0.6667, 0.3333, 0.1059], ["Ga", 0.8333, 0.6667, 0.1059], ["Ga", 0.8333, 0.1667, 0.1059], ["N", 0.1667, 0.6667, 0.1189], ["N", 0.3333, 1.0, 0.1189], ["N", 0.1667, 0.1667, 0.1189], ["N", 0.3333, 0.5, 0.1189], ["N", 0.5, 0.8333, 0.1189], ["N", 0.5, 0.3333, 0.1189], ["N", 0.6667, 0.6667, 0.1189], ["N", 0.8333, 1.0, 0.1189], ["N", 0.6667, 0.1667, 0.1189], ["N", 0.8333, 0.5, 0.1189], ["N", 0.0, 0.8333, 0.1189], ["N", 1.0, 0.3333, 0.1189], ["Ga", 0.1667, 0.6667, 0.1588], ["Ga", 0.3333, 1.0, 0.1588], ["Ga", 0.1667, 0.1667, 0.1588], ["Ga", 0.3333, 0.5, 0.1588], ["Ga", 0.5, 0.8333, 0.1588], ["Ga", 0.5, 0.3333, 0.1588], ["Ga", 0.6667, 0.6667, 0.1588], ["Ga", 0.8333, 1.0, 0.1588], ["Ga", 0.6667, 0.1667, 0.1588], ["Ga", 0.8333, 0.5, 0.1588], ["Ga", 0.0, 0.8333, 0.1588], ["Ga", 1.0, 0.3333, 0.1588], ["N", 0.0, 0.5, 0.1718], ["N", 0.1667, 0.8333, 0.1718], ["N", 0.0, 0.0, 0.1718], ["N", 0.1667, 0.3333, 0.1718], ["N", 0.3333, 0.6667, 0.1718], ["N", 0.3333, 0.1667, 0.1718], ["N", 0.5, 0.5, 0.1718], ["N", 0.6667, 0.8333, 0.1718], ["N", 0.5, 0.0, 0.1718], ["N", 0.6667, 0.3333, 0.1718], ["N", 0.8333, 0.6667, 0.1718], ["N", 0.8333, 0.1667, 0.1718], ["Ga", 0.0, 0.5, 0.2117], ["Ga", 0.1667, 0.8333, 0.2117], ["Ga", 0.0, 0.0, 0.2117], ["Ga", 0.1667, 0.3333, 0.2117], ["Ga", 0.3333, 0.6667, 0.2117], ["Ga", 0.3333, 0.1667, 0.2117], ["Ga", 0.5, 0.5, 0.2117], ["Ga", 0.6667, 0.8333, 0.2117], ["Ga", 0.5, 0.0, 0.2117], ["Ga", 0.6667, 0.3333, 0.2117], ["Ga", 0.8333, 0.6667, 0.2117], ["Ga", 0.8333, 0.1667, 0.2117], ["N", 0.1667, 0.6667, 0.2248], ["N", 0.3333, 1.0, 0.2248], ["N", 0.1667, 0.1667, 0.2248], ["N", 0.3333, 0.5, 0.2248], ["N", 0.5, 0.8333, 0.2248], ["N", 0.5, 0.3333, 0.2248], ["N", 0.6667, 0.6667, 0.2248], ["N", 0.8333, 1.0, 0.2248], ["N", 0.6667, 0.1667, 0.2248], ["N", 0.8333, 0.5, 0.2248], ["N", 0.0, 0.8333, 0.2248], ["N", 1.0, 0.3333, 0.2248], ["H", 0.3333, 1.0, 0.2456], ["H", 0.1667, 0.1667, 0.2456], ["H", 0.3333, 0.5, 0.2456], ["H", 0.5, 0.8333, 0.2456], ["H", 0.6667, 0.6667, 0.2456], ["H", 0.6667, 0.1667, 0.2456], ["H", 0.8333, 0.5, 0.2456], ["H", 0.0, 0.8333, 0.2456], ["H", 1.0, 0.3333, 0.2456], ["O", 0.795, 0.8202, 0.6571], ["O", 0.8084, 0.3406, 0.6974], ["O", 0.2821, 0.4571, 0.6492], ["Si", 0.3021, 0.5972, 0.6638], ["O", 0.5216, 0.6589, 0.9148], ["O", 0.6839, 0.3707, 0.9615], ["O", 0.2275, 0.1996, 0.6461], ["Si", 0.5272, 0.0356, 0.9312], ["O", 0.6278, 0.3212, 0.6135], ["Si", 0.8184, 0.3336, 0.6651], ["O", 0.7827, 0.6027, 0.6087], ["O", 0.5198, 0.9041, 0.9144], ["Nb", 0.8339, 0.3258, 0.9437], ["Nb", 0.4991, 0.4921, 0.7437], ["O", 0.2916, 0.1428, 0.9629], ["O", 0.5398, 0.586, 0.813], ["O", 0.989, 0.7046, 0.9109], ["Nb", 0.5139, 0.7735, 0.9419], ["O", 0.8153, 0.4671, 0.6516], ["Si", 0.9745, 0.1473, 0.8746], ["O", 0.0404, 0.5444, 0.6087], ["O", 0.0322, 0.4897, 0.7334], ["O", 0.1433, 0.9097, 0.667], ["Nb", 0.3898, 0.7682, 0.8683], ["O", 0.6023, 0.4071, 0.7283], ["Si", 0.8595, 0.3465, 0.8528], ["O", 0.379, 0.025, 0.9256], ["O", 0.1332, 0.0007, 0.923], ["O", 0.8953, 0.0779, 0.6412], ["O", 0.997, 0.1703, 0.9084], ["O", 0.3409, 0.5111, 0.7399], ["Si", 0.4055, 0.3128, 0.8983], ["O", 0.2637, 0.7038, 0.7643], ["Nb", 0.9699, 0.7881, 0.7578], ["O", 0.3214, 0.0759, 0.7104], ["O", 0.4999, 0.3031, 0.9227], ["O", 0.5985, 0.8621, 0.7921], ["O", 0.2599, 0.5553, 0.6945], ["O", 0.2507, 0.0747, 0.6009], ["O", 0.844, 0.2255, 0.6055], ["O", 0.4209, 0.1103, 0.6455], ["O", 0.8589, 0.7026, 0.9658], ["O", 0.969, 0.5117, 0.8613], ["O", 0.8181, 0.8486, 0.9218], ["O", 0.188, 0.8957, 0.7532], ["O", 0.1144, 0.171, 0.8592], ["Si", 0.2141, 0.8062, 0.7769], ["Nb", 0.0456, 0.5906, 0.8954], ["O", 0.5972, 0.6212, 0.7023], ["O", 0.5969, 0.3858, 0.8208], ["O", 0.0063, 0.8738, 0.7224], ["Si", 0.6432, 0.278, 0.8312], ["O", 0.9813, 0.9435, 0.6127], ["Nb", 0.231, 0.0331, 0.6376], ["O", 0.5219, 0.9782, 0.9625], ["O", 0.0525, 0.7329, 0.7878], ["O", 0.7046, 0.8528, 0.6106], ["O", 0.9603, 0.4195, 0.9141], ["O", 0.5171, 0.1216, 0.8267], ["O", 0.9291, 0.2579, 0.864], ["O", 0.6561, 0.8211, 0.9655], ["Nb", 0.2145, 0.5975, 0.7298], ["Si", 0.5957, 0.4299, 0.9433], ["O", 0.3539, 0.2006, 0.8743], ["O", 0.8034, 0.3165, 0.8213], ["Si", 0.3565, 0.9956, 0.8271], ["O", 0.7509, 0.3038, 0.7581], ["O", 0.2107, 0.6631, 0.652], ["O", 0.6924, 0.5571, 0.9219], ["O", 0.1073, 0.2919, 0.6125], ["Nb", 0.9432, 0.8233, 0.9368], ["O", 0.9554, 0.3281, 0.6542], ["Si", 0.5692, 0.1603, 0.6296], ["O", 0.5159, 0.4793, 0.9637], ["Si", 0.2599, 0.188, 0.8472], ["O", 0.3774, 0.3868, 0.6049], ["O", 0.2713, 0.2945, 0.9156], ["O", 0.3215, 0.9036, 0.8004], ["O", 0.4732, 0.7024, 0.6612], ["O", 0.603, 0.5069, 0.6485], ["O", 0.3112, 0.6229, 0.8485], ["Nb", 0.6761, 0.7631, 0.7951], ["O", 0.8633, 0.6058, 0.7458], ["O", 0.137, 0.2991, 0.9636], ["O", 0.583, 0.8335, 0.8635], ["O", 0.1896, 0.8233, 0.6123], ["O", 0.7012, 0.3039, 0.8638], ["Si", 0.1864, 0.6747, 0.6196], ["O", 0.8507, 0.9898, 0.8722], ["Si", 0.734, 0.8423, 0.8595], ["Si", 0.2615, 0.3388, 0.6284], ["O", 0.9546, 0.4736, 0.966], ["O", 0.7222, 0.7096, 0.8767], ["O", 0.6807, 0.1937, 0.6535], ["O", 0.3469, 0.8996, 0.8536], ["O", 0.2317, 0.7646, 0.7124], ["O", 0.3555, 0.6752, 0.9626], ["Si", 0.8429, 0.9209, 0.6295], ["O", 0.495, 0.4644, 0.8843], ["O", 0.8667, 0.8481, 0.777], ["O", 0.447, 0.3845, 0.7771], ["O", 0.3374, 0.3243, 0.828], ["O", 0.5381, 0.0437, 0.6077], ["Si", 0.7125, 0.4806, 0.6302], ["O", 0.6238, 0.6504, 0.7598], ["O", 0.17, 0.8623, 0.9616], ["O", 0.247, 0.0522, 0.8319], ["O", 0.777, 0.8317, 0.8294], ["O", 0.3208, 0.6726, 0.6066], ["O", 0.6645, 0.1816, 0.9251], ["Nb", 0.1141, 0.1748, 0.9366], ["Si", 0.948, 0.2314, 0.6286], ["Si", 0.4777, 0.4206, 0.8095], ["O", 0.8442, 0.1924, 0.9635], ["Nb", 0.6189, 0.6657, 0.6675], ["O", 0.2377, 0.6847, 0.8981], ["Si", 0.2518, 0.0059, 0.9441], ["Nb", 0.1847, 0.9087, 0.7071], ["O", 0.9975, 0.0054, 0.9623], ["Si", 0.6162, 0.6042, 0.8986], ["Nb", 0.7823, 0.415, 0.7317]]}, "structure_after_r2scan": {"lattice_angstrom": [[9.567, 5.524, 0.0], [-9.567, 5.524, 0.0], [0.0, 0.0, 49.066]], "sites_fractional": [["Ga", 0.002, 0.503, 0.5717], ["Ga", 0.1696, 0.8387, 0.5741], ["Ga", 0.0005, 0.9905, 0.5758], ["Ga", 0.1615, 0.3295, 0.5707], ["Ga", 0.3307, 0.6686, 0.5699], ["Ga", 0.3219, 0.1592, 0.5704], ["Ga", 0.4794, 0.484, 0.5725], ["Ga", 0.6659, 0.8321, 0.5735], ["Ga", 0.502, 0.0005, 0.5709], ["Ga", 0.6622, 0.3279, 0.5711], ["Ga", 0.8236, 0.6558, 0.573], ["Ga", 0.8318, 0.1686, 0.57], ["N", 0.1652, 0.6718, 0.5577], ["N", 0.3353, 0.9975, 0.5579], ["N", 0.1563, 0.1626, 0.5583], ["N", 0.3261, 0.4984, 0.558], ["N", 0.5027, 0.8339, 0.559], ["N", 0.4945, 0.3267, 0.5593], ["N", 0.6548, 0.6571, 0.5606], ["N", 0.8354, 0.9993, 0.5602], ["N", 0.6656, 0.1674, 0.5573], ["N", 0.8291, 0.4932, 0.5591], ["N", 0.9942, 0.8241, 0.5606], ["N", 0.0007, 0.3364, 0.5581], ["Ga", 0.1663, 0.6682, 0.5189], ["Ga", 0.3332, 0.9984, 0.5188], ["Ga", 0.164, 0.1655, 0.5189], ["Ga", 0.3324, 0.4999, 0.5185], ["Ga", 0.5011, 0.8339, 0.5192], ["Ga", 0.4994, 0.3325, 0.519], ["Ga", 0.6649, 0.6656, 0.5201], ["Ga", 0.8346, 0.9996, 0.5201], ["Ga", 0.6664, 0.1669, 0.5183], ["Ga", 0.8333, 0.4994, 0.5192], ["Ga", 0.9999, 0.8323, 0.5202], ["Ga", 0.0007, 0.3345, 0.5188], ["N", 0.0, 0.5, 0.5059], ["N", 0.1667, 0.8333, 0.5059], ["N", 0.0, 0.0, 0.5059], ["N", 0.1667, 0.3333, 0.5059], ["N", 0.3333, 0.6667, 0.5059], ["N", 0.3333, 0.1667, 0.5059], ["N", 0.5, 0.5, 0.5059], ["N", 0.6667, 0.8333, 0.5059], ["N", 0.5, 0.0, 0.5059], ["N", 0.6667, 0.3333, 0.5059], ["N", 0.8333, 0.6667, 0.5059], ["N", 0.8333, 0.1667, 0.5059], ["Ga", 0.0, 0.5, 0.466], ["Ga", 0.1667, 0.8333, 0.466], ["Ga", 0.0, 0.0, 0.466], ["Ga", 0.1667, 0.3333, 0.466], ["Ga", 0.3333, 0.6667, 0.466], ["Ga", 0.3333, 0.1667, 0.466], ["Ga", 0.5, 0.5, 0.466], ["Ga", 0.6667, 0.8333, 0.466], ["Ga", 0.5, 0.0, 0.466], ["Ga", 0.6667, 0.3333, 0.466], ["Ga", 0.8333, 0.6667, 0.466], ["Ga", 0.8333, 0.1667, 0.466], ["N", 0.1667, 0.6667, 0.4529], ["N", 0.3333, 1.0, 0.4529], ["N", 0.1667, 0.1667, 0.4529], ["N", 0.3333, 0.5, 0.4529], ["N", 0.5, 0.8333, 0.4529], ["N", 0.5, 0.3333, 0.4529], ["N", 0.6667, 0.6667, 0.4529], ["N", 0.8333, 1.0, 0.4529], ["N", 0.6667, 0.1667, 0.4529], ["N", 0.8333, 0.5, 0.4529], ["N", 0.0, 0.8333, 0.4529], ["N", 1.0, 0.3333, 0.4529], ["Ga", 0.1667, 0.6667, 0.413], ["Ga", 0.3333, 1.0, 0.413], ["Ga", 0.1667, 0.1667, 0.413], ["Ga", 0.3333, 0.5, 0.413], ["Ga", 0.5, 0.8333, 0.413], ["Ga", 0.5, 0.3333, 0.413], ["Ga", 0.6667, 0.6667, 0.413], ["Ga", 0.8333, 1.0, 0.413], ["Ga", 0.6667, 0.1667, 0.413], ["Ga", 0.8333, 0.5, 0.413], ["Ga", 0.0, 0.8333, 0.413], ["Ga", 1.0, 0.3333, 0.413], ["N", 0.0, 0.5, 0.4], ["N", 0.1667, 0.8333, 0.4], ["N", 0.0, 0.0, 0.4], ["N", 0.1667, 0.3333, 0.4], ["N", 0.3333, 0.6667, 0.4], ["N", 0.3333, 0.1667, 0.4], ["N", 0.5, 0.5, 0.4], ["N", 0.6667, 0.8333, 0.4], ["N", 0.5, 0.0, 0.4], ["N", 0.6667, 0.3333, 0.4], ["N", 0.8333, 0.6667, 0.4], ["N", 0.8333, 0.1667, 0.4], ["Ga", 0.0, 0.5, 0.3601], ["Ga", 0.1667, 0.8333, 0.3601], ["Ga", 0.0, 0.0, 0.3601], ["Ga", 0.1667, 0.3333, 0.3601], ["Ga", 0.3333, 0.6667, 0.3601], ["Ga", 0.3333, 0.1667, 0.3601], ["Ga", 0.5, 0.5, 0.3601], ["Ga", 0.6667, 0.8333, 0.3601], ["Ga", 0.5, 0.0, 0.3601], ["Ga", 0.6667, 0.3333, 0.3601], ["Ga", 0.8333, 0.6667, 0.3601], ["Ga", 0.8333, 0.1667, 0.3601], ["N", 0.1667, 0.6667, 0.3471], ["N", 0.3333, 1.0, 0.3471], ["N", 0.1667, 0.1667, 0.3471], ["N", 0.3333, 0.5, 0.3471], ["N", 0.5, 0.8333, 0.3471], ["N", 0.5, 0.3333, 0.3471], ["N", 0.6667, 0.6667, 0.3471], ["N", 0.8333, 1.0, 0.3471], ["N", 0.6667, 0.1667, 0.3471], ["N", 0.8333, 0.5, 0.3471], ["N", 0.0, 0.8333, 0.3471], ["N", 1.0, 0.3333, 0.3471], ["H", 0.3333, 1.0, 0.3263], ["H", 0.1667, 0.1667, 0.3263], ["H", 0.3333, 0.5, 0.3263], ["H", 0.5, 0.8333, 0.3263], ["H", 0.6667, 0.6667, 0.3263], ["H", 0.6667, 0.1667, 0.3263], ["H", 0.8333, 0.5, 0.3263], ["H", 0.0, 0.8333, 0.3263], ["H", 1.0, 0.3333, 0.3263], ["Ga", 0.0001, 0.502, 0.0016], ["Ga", 0.1701, 0.8382, 0.9991], ["Ga", 0.0029, 0.0026, 0.9995], ["Ga", 0.1673, 0.3329, 0.9998], ["Ga", 0.3375, 0.6689, 0.9994], ["Ga", 0.3323, 0.1662, 0.0003], ["Ga", 0.5045, 0.5001, 0.9995], ["Ga", 0.6701, 0.8346, 0.0022], ["Ga", 0.5066, 0.0015, 0.9999], ["Ga", 0.6707, 0.3407, 0.0009], ["Ga", 0.8389, 0.6725, 0.0014], ["Ga", 0.8393, 0.1706, 0.0009], ["N", 0.1703, 0.6705, 0.0117], ["N", 0.3393, 0.002, 0.0125], ["N", 0.1682, 0.1682, 0.0135], ["N", 0.3363, 0.5004, 0.0117], ["N", 0.5022, 0.8346, 0.0137], ["N", 0.5004, 0.3316, 0.0129], ["N", 0.6687, 0.6667, 0.0136], ["N", 0.837, 0.0034, 0.0131], ["N", 0.6712, 0.1724, 0.0123], ["N", 0.8345, 0.5043, 0.0142], ["N", 0.0066, 0.8395, 0.0137], ["N", 0.0046, 0.3368, 0.0138], ["Ga", 0.1676, 0.6679, 0.0524], ["Ga", 0.3341, 0.0002, 0.0526], ["Ga", 0.1665, 0.1667, 0.0529], ["Ga", 0.3336, 0.4998, 0.0523], ["Ga", 0.4999, 0.8334, 0.0532], ["Ga", 0.4998, 0.3329, 0.0529], ["Ga", 0.6668, 0.6662, 0.0532], ["Ga", 0.8345, 0.0007, 0.0531], ["Ga", 0.667, 0.1674, 0.0527], ["Ga", 0.8332, 0.5007, 0.0536], ["Ga", 0.0013, 0.8347, 0.053], ["Ga", 0.001, 0.3337, 0.0532], ["N", 0.0, 0.5, 0.066], ["N", 0.1667, 0.8333, 0.066], ["N", 0.0, 0.0, 0.066], ["N", 0.1667, 0.3333, 0.066], ["N", 0.3333, 0.6667, 0.066], ["N", 0.3333, 0.1667, 0.066], ["N", 0.5, 0.5, 0.066], ["N", 0.6667, 0.8333, 0.066], ["N", 0.5, 0.0, 0.066], ["N", 0.6667, 0.3333, 0.066], ["N", 0.8333, 0.6667, 0.066], ["N", 0.8333, 0.1667, 0.066], ["Ga", 0.0, 0.5, 0.1059], ["Ga", 0.1667, 0.8333, 0.1059], ["Ga", 0.0, 0.0, 0.1059], ["Ga", 0.1667, 0.3333, 0.1059], ["Ga", 0.3333, 0.6667, 0.1059], ["Ga", 0.3333, 0.1667, 0.1059], ["Ga", 0.5, 0.5, 0.1059], ["Ga", 0.6667, 0.8333, 0.1059], ["Ga", 0.5, 0.0, 0.1059], ["Ga", 0.6667, 0.3333, 0.1059], ["Ga", 0.8333, 0.6667, 0.1059], ["Ga", 0.8333, 0.1667, 0.1059], ["N", 0.1667, 0.6667, 0.1189], ["N", 0.3333, 1.0, 0.1189], ["N", 0.1667, 0.1667, 0.1189], ["N", 0.3333, 0.5, 0.1189], ["N", 0.5, 0.8333, 0.1189], ["N", 0.5, 0.3333, 0.1189], ["N", 0.6667, 0.6667, 0.1189], ["N", 0.8333, 1.0, 0.1189], ["N", 0.6667, 0.1667, 0.1189], ["N", 0.8333, 0.5, 0.1189], ["N", 0.0, 0.8333, 0.1189], ["N", 1.0, 0.3333, 0.1189], ["Ga", 0.1667, 0.6667, 0.1588], ["Ga", 0.3333, 1.0, 0.1588], ["Ga", 0.1667, 0.1667, 0.1588], ["Ga", 0.3333, 0.5, 0.1588], ["Ga", 0.5, 0.8333, 0.1588], ["Ga", 0.5, 0.3333, 0.1588], ["Ga", 0.6667, 0.6667, 0.1588], ["Ga", 0.8333, 1.0, 0.1588], ["Ga", 0.6667, 0.1667, 0.1588], ["Ga", 0.8333, 0.5, 0.1588], ["Ga", 0.0, 0.8333, 0.1588], ["Ga", 1.0, 0.3333, 0.1588], ["N", 0.0, 0.5, 0.1718], ["N", 0.1667, 0.8333, 0.1718], ["N", 0.0, 0.0, 0.1718], ["N", 0.1667, 0.3333, 0.1718], ["N", 0.3333, 0.6667, 0.1718], ["N", 0.3333, 0.1667, 0.1718], ["N", 0.5, 0.5, 0.1718], ["N", 0.6667, 0.8333, 0.1718], ["N", 0.5, 0.0, 0.1718], ["N", 0.6667, 0.3333, 0.1718], ["N", 0.8333, 0.6667, 0.1718], ["N", 0.8333, 0.1667, 0.1718], ["Ga", 0.0, 0.5, 0.2117], ["Ga", 0.1667, 0.8333, 0.2117], ["Ga", 0.0, 0.0, 0.2117], ["Ga", 0.1667, 0.3333, 0.2117], ["Ga", 0.3333, 0.6667, 0.2117], ["Ga", 0.3333, 0.1667, 0.2117], ["Ga", 0.5, 0.5, 0.2117], ["Ga", 0.6667, 0.8333, 0.2117], ["Ga", 0.5, 0.0, 0.2117], ["Ga", 0.6667, 0.3333, 0.2117], ["Ga", 0.8333, 0.6667, 0.2117], ["Ga", 0.8333, 0.1667, 0.2117], ["N", 0.1667, 0.6667, 0.2248], ["N", 0.3333, 1.0, 0.2248], ["N", 0.1667, 0.1667, 0.2248], ["N", 0.3333, 0.5, 0.2248], ["N", 0.5, 0.8333, 0.2248], ["N", 0.5, 0.3333, 0.2248], ["N", 0.6667, 0.6667, 0.2248], ["N", 0.8333, 1.0, 0.2248], ["N", 0.6667, 0.1667, 0.2248], ["N", 0.8333, 0.5, 0.2248], ["N", 0.0, 0.8333, 0.2248], ["N", 1.0, 0.3333, 0.2248], ["H", 0.3333, 1.0, 0.2456], ["H", 0.1667, 0.1667, 0.2456], ["H", 0.3333, 0.5, 0.2456], ["H", 0.5, 0.8333, 0.2456], ["H", 0.6667, 0.6667, 0.2456], ["H", 0.6667, 0.1667, 0.2456], ["H", 0.8333, 0.5, 0.2456], ["H", 0.0, 0.8333, 0.2456], ["H", 1.0, 0.3333, 0.2456], ["O", 0.7736, 0.8061, 0.657], ["O", 0.7997, 0.3366, 0.6979], ["O", 0.2721, 0.4402, 0.6483], ["Si", 0.2807, 0.5724, 0.6644], ["O", 0.5376, 0.6613, 0.9151], ["O", 0.6891, 0.3698, 0.9612], ["O", 0.2112, 0.1775, 0.6447], ["Si", 0.5371, 0.0393, 0.9313], ["O", 0.6173, 0.3122, 0.6132], ["Si", 0.8054, 0.326, 0.6656], ["O", 0.7687, 0.59, 0.6079], ["O", 0.5363, 0.9102, 0.915], ["Nb", 0.8412, 0.3273, 0.9432], ["Nb", 0.5023, 0.4928, 0.743], ["O", 0.3043, 0.1473, 0.9627], ["O", 0.5489, 0.593, 0.8125], ["O", 0.0081, 0.7083, 0.9102], ["Nb", 0.5238, 0.775, 0.9412], ["O", 0.8022, 0.4587, 0.6516], ["Si", 0.9784, 0.1437, 0.8731], ["O", 0.0319, 0.5368, 0.608], ["O", 0.0219, 0.4848, 0.7344], ["O", 0.1316, 0.8875, 0.6659], ["Nb", 0.3914, 0.762, 0.8615], ["O", 0.6077, 0.4069, 0.7299], ["Si", 0.8664, 0.3456, 0.8513], ["O", 0.3874, 0.0251, 0.925], ["O", 0.1451, 0.0059, 0.9226], ["O", 0.8721, 0.0647, 0.6411], ["O", 0.0016, 0.166, 0.907], ["O", 0.3383, 0.5033, 0.7388], ["Si", 0.4114, 0.3144, 0.8977], ["O", 0.2614, 0.6955, 0.7637], ["Nb", 0.9742, 0.7878, 0.7567], ["O", 0.326, 0.0591, 0.7056], ["O", 0.5045, 0.3038, 0.9222], ["O", 0.6141, 0.8743, 0.7926], ["O", 0.2254, 0.5186, 0.6942], ["O", 0.2129, 0.0445, 0.5987], ["O", 0.8317, 0.2198, 0.6053], ["O", 0.4057, 0.0964, 0.6426], ["O", 0.8675, 0.7006, 0.965], ["O", 0.9744, 0.5109, 0.8607], ["O", 0.8371, 0.8497, 0.9204], ["O", 0.1943, 0.8892, 0.7504], ["O", 0.1183, 0.1662, 0.8578], ["Si", 0.2198, 0.8055, 0.7754], ["Nb", 0.0557, 0.5874, 0.8942], ["O", 0.5857, 0.6038, 0.7024], ["O", 0.6081, 0.3945, 0.82], ["O", 0.0084, 0.8632, 0.7206], ["Si", 0.6546, 0.2851, 0.829], ["O", 0.9562, 0.9254, 0.6128], ["Nb", 0.214, 0.0092, 0.6367], ["O", 0.5295, 0.9863, 0.9629], ["O", 0.0617, 0.7419, 0.7874], ["O", 0.6832, 0.8414, 0.6105], ["O", 0.969, 0.418, 0.9135], ["O", 0.5303, 0.1303, 0.8226], ["O", 0.938, 0.2581, 0.8623], ["O", 0.6674, 0.8277, 0.9647], ["Nb", 0.2068, 0.5823, 0.7299], ["Si", 0.6023, 0.4297, 0.9428], ["O", 0.3597, 0.2019, 0.8738], ["O", 0.8156, 0.3247, 0.8196], ["Si", 0.3705, 0.0041, 0.8241], ["O", 0.7474, 0.2933, 0.7586], ["O", 0.1944, 0.6421, 0.652], ["O", 0.7023, 0.5534, 0.9211], ["O", 0.0876, 0.2745, 0.613], ["Nb", 0.9583, 0.8223, 0.9363], ["O", 0.9405, 0.3185, 0.6542], ["Si", 0.56, 0.1516, 0.6291], ["O", 0.5248, 0.4826, 0.963], ["Si", 0.2686, 0.1909, 0.8463], ["O", 0.3481, 0.3616, 0.6023], ["O", 0.2759, 0.2956, 0.9147], ["O", 0.3329, 0.912, 0.7974], ["O", 0.4513, 0.6832, 0.6631], ["O", 0.5861, 0.4959, 0.6472], ["O", 0.3125, 0.6384, 0.8372], ["Nb", 0.686, 0.7693, 0.7937], ["O", 0.8618, 0.6038, 0.7476], ["O", 0.1415, 0.3004, 0.9625], ["O", 0.5834, 0.8155, 0.8614], ["O", 0.184, 0.814, 0.613], ["O", 0.7074, 0.301, 0.862], ["Si", 0.1776, 0.6627, 0.6198], ["O", 0.8496, 0.9889, 0.8706], ["Si", 0.7405, 0.8367, 0.858], ["Si", 0.2413, 0.3168, 0.628], ["O", 0.9616, 0.4752, 0.9654], ["O", 0.7342, 0.7088, 0.8763], ["O", 0.6666, 0.1861, 0.6539], ["O", 0.366, 0.9106, 0.8507], ["O", 0.2358, 0.7488, 0.7106], ["O", 0.3633, 0.6785, 0.9618], ["Si", 0.8206, 0.9079, 0.6296], ["O", 0.5024, 0.4665, 0.8838], ["O", 0.8719, 0.8539, 0.775], ["O", 0.4516, 0.3884, 0.7772], ["O", 0.3476, 0.3312, 0.8282], ["O", 0.536, 0.0377, 0.6071], ["Si", 0.6996, 0.471, 0.63], ["O", 0.6205, 0.6556, 0.759], ["O", 0.1786, 0.8664, 0.9613], ["O", 0.2607, 0.0596, 0.83], ["O", 0.7902, 0.8283, 0.8284], ["O", 0.3122, 0.6632, 0.6065], ["O", 0.673, 0.1862, 0.9244], ["Nb", 0.1185, 0.1749, 0.9356], ["Si", 0.9304, 0.2196, 0.6289], ["Si", 0.4868, 0.4281, 0.8091], ["O", 0.8494, 0.1926, 0.963], ["Nb", 0.6005, 0.6506, 0.6676], ["O", 0.2476, 0.6704, 0.8921], ["Si", 0.263, 0.0106, 0.9439], ["Nb", 0.187, 0.8925, 0.7059], ["O", 0.0064, 0.0065, 0.9617], ["Si", 0.6277, 0.6044, 0.8982], ["Nb", 0.7865, 0.4113, 0.7332]]}, "definitions": "The barrier for holes is the channel's valence edge less the insulator's, and that for electrons is the insulator's conduction edge less the channel's. By our own rule, the glass's valence edge passes over one filled level for every 20 anions, which in oxides usually puts it 0.2 to 0.7 eV under the highest, and with nitrogen can put it further. Its conduction edge passes over up to as many empty levels that are spread over fewer than ten atoms.", "run_times": ["r²SCAN and HSE06 on the channel's crystal (4 atoms): 11 s on 16 vCPUs (Intel Xeon).", "melt, quench and vibrations of the glass with PET-MAD, 6 runs (112 atoms): 2,250 to 2,415 s each on 4 vCPUs (AMD EPYC).", "r²SCAN relaxation of the glass in the DFT code, 6 runs (112 atoms): 151 to 645 s each on 16 vCPUs (AMD EPYC, Intel Xeon).", "levels of the glass in the DFT code, once with HSE06 and twice with dielectric-dependent PBE0, 6 runs (112 atoms): 336 to 1,456 s each on 16 vCPUs (AMD EPYC, Intel Xeon).", "melt and quench of the insulator on the channel with PET-MAD, 10 runs (289 atoms): 721 to 1,954 s each on 16 vCPUs (AMD EPYC, Intel Xeon).", "r²SCAN relaxation of the stack in the DFT code, 10 runs (379 atoms): 291 to 763 s each on 16 vCPUs (AMD EPYC, Intel Xeon)."]}